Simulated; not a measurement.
{"material": "GaN with Mg on 16.7% of the cation sites and Si on 16.7% of the cation sites, stress-free", "series": ["GaN with 8 Mg on cation sites and 8 X on cation sites, in a cell of 48 formula units, stress-free: the element X changes", "GaN with n Mg on cation sites and n Si on cation sites, in a cell of 48 formula units, stress-free: the number n changes", "GaN with 8 X on cation sites and 8 Si on cation sites, in a cell of 48 formula units, stress-free: the element X changes"], "method": "Plane-wave PAW DFT in our DFT code, with static nuclei, in a neutral periodic cell of 48 formula units, Ga32Mg8Si8N48. Structures were searched with the learned potential PET-MAD, which also proposed the steps, and relaxed on r²SCAN+rVV10's forces at the k-point (¼, ¼, ¼). Values in r²SCAN, PBEsol and LDA are each relaxed again in that functional, on its own lattice, and HSE06's are single points on the r²SCAN+rVV10 structures. Energies, gaps and charges are taken on four k-points that include Γ, after a search for lower electronic states, which also tries spin in the main method, and in the others if the gap is narrow. A gap is between the last filled and the first empty level there, a defect's included. The smooth cutoff is centred at 570 eV, or 510 eV in HSE06. The cell's size and c/a are free, and it keeps its hexagonal shape. The cations are in one fixed quasi-random arrangement. Coordinations are Hoppe's effective ones, with their weighted bond lengths. The dopants' and vacancies' sites aren't searched again in the reversed state, so it can differ in energy. Uniform reversal is a climbing elastic band on which the columns of atoms along c are held in step. The atoms are otherwise free. A barrier is its top over the starting state. That top wasn't tested for a second unstable direction, so a lower way may lie beside it. The polarisation is half the charge that a reversal moves along c, by Berry phases. Those phases, and the images' and the reversed state's energies, are at (¼, ¼, ¼). The steepest slope is the field along c at which the band's own path would run downhill throughout. Nothing is relaxed in a field, so it only estimates the intrinsic coercive field. Real films switch by nuclei and moving walls, at lower fields. The free path holds no atoms, and its barrier depends on the cell's size. It was searched with PET-MAD, on which its way between the saddles rests. The other methods have only the saddle that is highest in the main one.", "known_errors": ["The checks against measurements give mean differences, for r²SCAN+rVV10 unless another method is named. Our marks were set beforehand. A value's is in brackets, and changes between compositions or stresses have to be within 50% of their size, with 80% going the right way.", "The polarisation, against the remanent one of AlScN, AlBN, AlYN, AlGdN, GaScN and ZnMgO films: 7% off on 15 values (mark 10%); the changes are 37% off; 6 of 6 go the right way. This met our marks.", "The steepest slope of a uniform reversal's energy against its polarisation, in stress-free cells, against alloy films' coercive fields: 4.0 times as large on 9 values (mark 50%). This missed our marks. In clamped AlScN it's 6 times. Films switch by nuclei and moving walls.", "That slope's relative changes, against those of coercive fields: the changes are 39% off; 12 of 14 go the right way. This met our marks.", "Barriers have no measured values. Other dopants weren't checked, nor the effects of vacancies.", "VASP's r²SCAN+rVV10 differs by 1% on 6 barriers (of 228 meV per formula unit on average).", "In undoped crystals, on 24 barriers (of 409 meV per formula unit on average), the differences from the RPA are 3% for r²SCAN+rVV10, 4% for r²SCAN, 8% for PBEsol, 4% for LDA and 2% for HSE06.", "The free path is searched twice, the second time harder, and the lower sound one is kept. ", "Our DFT code warns that the Berry phases' mesh is coarse, but 2×2×4 k-points changed 7 polarisations by 0.2% at most.", "Another quasi-random arrangement of the dopants changed 12 uniform barriers by 4% on average, and 19 meV per formula unit at most."], "starting_state": {"r²SCAN+rVV10": {"a_A": 3.165, "c_A": 5.124, "c_over_a": 1.619, "mean_u": 0.3781, "least_and_most_buckling_of_a_column_A": [0.52, 0.77], "volume_per_cation_site_A3": 22.22, "by_element": {"Ga": {"coordination": 3.9, "bond_A": 1.938, "bader_charge_e": 1.66}, "Mg": {"coordination": 3.9, "bond_A": 2.033, "bader_charge_e": 1.7}, "Si": {"coordination": 3.9, "bond_A": 1.773, "bader_charge_e": 3.14}, "N": {"coordination": 3.7, "bond_A": 1.904, "bader_charge_e": -1.91}}}, "gap_eV": {"r²SCAN+rVV10": 2.13, "HSE06": 3.03}}, "uniform_reversal": {"by the layered hexagonal structure": {"motion": "Each buckled layer flattens, and buckles the other way.", "barrier_meV_per_formula_unit": {"r²SCAN+rVV10": 424.6, "r²SCAN": 432.9, "PBEsol": 394.5, "LDA": 404.8, "HSE06": 428.5}, "polarisation_uC_per_cm2": {"r²SCAN+rVV10": 134.5, "r²SCAN": 133.9, "PBEsol": 134.0, "LDA": 136.7}, "steepest_slope_as_a_field_there_and_back_MV_per_cm": {"r²SCAN+rVV10": [42.4, 43.7], "r²SCAN": [42.8, 44.3], "PBEsol": [40.2, 41.6], "LDA": [41.6, 42.6]}, "reversed_state's_energy_meV_per_formula_unit": {"r²SCAN+rVV10": 3.1, "r²SCAN": 2.9, "PBEsol": 2.6, "LDA": 2.7}, "r²SCAN+rVV10": {"anions'_mean_travel_against_the_cations_A": 1.25, "effective_charge_of_an_anion_over_that_travel_e": -2.99, "images": {"charge_switched_uC_per_cm2": [0.0, 6.2, 15.9, 32.2, 58.4, 94.2, 135.8, 176.8, 211.9, 237.3, 253.2, 262.8, 269.0], "energy_meV_per_formula_unit": [0.0, 21.3, 78.4, 167.4, 279.6, 382.7, 425.1, 384.5, 284.6, 173.5, 83.6, 25.0, 3.1], "largest_force_left_eV_per_A": 0.07}}, "top": {"r²SCAN+rVV10": {"a_A": 3.309, "c_A": 4.524, "c_over_a": 1.367, "mean_u": 0.501, "least_and_most_buckling_of_a_column_A": [-0.02, 0.0], "volume_per_cation_site_A3": 21.45, "by_element": {"Ga": {"coordination": 3.8, "bond_A": 1.957, "bader_charge_e": 1.7}, "Mg": {"coordination": 4.5, "bond_A": 2.079, "bader_charge_e": 1.71}, "Si": {"coordination": 3.8, "bond_A": 1.798, "bader_charge_e": 3.12}, "N": {"coordination": 3.6, "bond_A": 1.925, "bader_charge_e": -1.94}}}, "gap_eV": {"r²SCAN+rVV10": 1.97, "HSE06": 2.8}}}}, "lowest_free_path_found": {"search": "PET-MAD relaxed 10 paths, towards 1 reversed state. The one that was kept, by its r²SCAN+rVV10 top, began as the route by the layered hexagonal structure, taken by single columns. It has 18 high summits in PET-MAD, of which r²SCAN+rVV10 refined 1.", "barrier_meV_per_formula_unit": {"r²SCAN+rVV10": 103.6, "r²SCAN": 98.2, "PBEsol": 98.1, "LDA": 104.7, "HSE06": 95.2}, "r²SCAN+rVV10": {"barrier_eV_per_cell": 4.97, "barrier_over_the_lowest_uniform_one": 0.24, "columns_at_the_top": {"under a fifth of the way": 18, "on their way": 1, "over four fifths of the way": 5}}, "top": {"r²SCAN+rVV10": {"a_A": 3.18, "c_A": 5.195, "c_over_a": 1.633, "mean_u": 0.4371, "least_and_most_buckling_of_a_column_A": [-0.82, 0.76], "volume_per_cation_site_A3": 22.75, "by_element": {"Ga": {"coordination": 3.8, "bond_A": 1.934, "bader_charge_e": 1.67}, "Mg": {"coordination": 3.9, "bond_A": 2.033, "bader_charge_e": 1.7}, "Si": {"coordination": 3.9, "bond_A": 1.769, "bader_charge_e": 3.14}, "N": {"coordination": 3.6, "bond_A": 1.899, "bader_charge_e": -1.92}}}, "gap_eV": {"r²SCAN+rVV10": 2.17, "HSE06": 3.04}}}, "changes": {"from": "GaN, stress-free", "the barrier to uniform reversal by the layered hexagonal structure, in meV per formula unit": {"r²SCAN+rVV10": -65.6, "r²SCAN": -62.5, "PBEsol": -73.6, "LDA": -82.2, "HSE06": -61.2, "methods_agree_on_the_sign": "yes"}, "the barrier on the lowest free path found, in meV per formula unit": {"r²SCAN+rVV10": -22.6, "r²SCAN": -21.8, "PBEsol": -20.4, "LDA": -21.9, "HSE06": -21.2, "methods_agree_on_the_sign": "yes"}, "the polarisation that reverses by the layered hexagonal structure, in μC/cm²": {"r²SCAN+rVV10": 0.3, "r²SCAN": 0.4, "PBEsol": 0.3, "LDA": 0.1, "methods_agree_on_the_sign": "too close to tell"}}, "r²SCAN+rVV10_structure_at_the_top_by_the_layered_hexagonal_structure": {"cell_A": [[9.926, 0.0, 0.0], [0.0, 11.462, 0.0], [0.0, 0.0, 9.049]], "fractional_positions": {"Ga": "0.0052 0.9942 0.9736; 0.1721 0.2513 0.9761; 0.0048 0.1636 0.2185; 0.0001 0.9925 0.4646; 0.1708 0.2510 0.4625; 0.0007 0.1662 0.7194; 0.1561 0.4133 0.7193; 0.0030 0.6703 0.2176; 0.1739 0.9068 0.2209; 0.0052 0.5022 0.4553; 0.9900 0.6625 0.7220; 0.1668 0.9174 0.7188; 0.3382 0.1657 0.2235; 0.4961 0.4210 0.2206; 0.4955 0.2557 0.4947; 0.3269 0.5003 0.9433; 0.4969 0.7472 0.9618; 0.5003 0.9171 0.2120; 0.5035 0.7496 0.4758; 0.5033 0.9180 0.7267; 0.8352 0.2523 0.9725; 0.6603 0.1770 0.2168; 0.6674 0.0012 0.4641; 0.8352 0.2491 0.4641; 0.6692 0.1671 0.7216; 0.8363 0.4158 0.7170; 0.6642 0.4963 0.9613; 0.8293 0.9187 0.2008; 0.6647 0.5012 0.4756; 0.8318 0.7545 0.4628; 0.6743 0.6694 0.7247; 0.8325 0.9201 0.7379", "Mg": "0.1736 0.4192 0.2195; 0.3332 0.9979 0.9684; 0.3345 0.9953 0.4706; 0.3310 0.1630 0.7153; 0.5002 0.4216 0.7175; 0.3365 0.6700 0.7193; 0.6636 0.0088 0.9744; 0.8332 0.7479 0.9750", "Si": "0.0045 0.5009 0.9860; 0.1657 0.7420 0.9440; 0.1641 0.7439 0.4964; 0.4971 0.2565 0.9446; 0.3362 0.6629 0.2223; 0.3273 0.5038 0.4946; 0.8316 0.4208 0.2169; 0.6637 0.6596 0.2142", "N": "0.0048 0.9919 0.2228; 0.1692 0.2460 0.2183; 0.0008 0.1647 0.4603; 0.1748 0.4267 0.4656; 0.0017 0.0010 0.7165; 0.1573 0.2532 0.7212; 0.0025 0.1641 0.9785; 0.1563 0.4245 0.9736; 0.9844 0.5010 0.2037; 0.1831 0.7364 0.2242; 0.0105 0.6691 0.4662; 0.1606 0.8908 0.4707; 0.9945 0.5001 0.7393; 0.1545 0.7467 0.7182; 0.0212 0.6554 0.9742; 0.1591 0.8887 0.9699; 0.3305 0.9985 0.2176; 0.4973 0.2593 0.2088; 0.3359 0.1728 0.4702; 0.4857 0.4307 0.4734; 0.3335 0.9884 0.7221; 0.5082 0.2509 0.7328; 0.3472 0.1816 0.9695; 0.4935 0.4139 0.9658; 0.3412 0.5165 0.2340; 0.4946 0.7293 0.2269; 0.3174 0.6618 0.4747; 0.5091 0.9096 0.4552; 0.3191 0.4979 0.7042; 0.5133 0.7489 0.7153; 0.3197 0.6681 0.9682; 0.5038 0.9049 0.9840; 0.6687 0.0097 0.2237; 0.8334 0.2664 0.2140; 0.6647 0.1752 0.4687; 0.8375 0.4204 0.4443; 0.6679 0.0027 0.7150; 0.8358 0.2532 0.7229; 0.6554 0.1900 0.9714; 0.8450 0.4269 0.9909; 0.6757 0.4994 0.2199; 0.8232 0.7424 0.2189; 0.6686 0.6635 0.4365; 0.8331 0.9165 0.4682; 0.6785 0.5058 0.7180; 0.8339 0.7512 0.7183; 0.6552 0.6574 0.0028; 0.8387 0.9209 0.9707"}}, "run_times": ["one route's r²SCAN+rVV10 relaxations and elastic bands in our DFT code, with starts and steps from PET-MAD (96 atoms): 984 s on 8 vCPUs (AMD EPYC).", "a search for paths with PET-MAD, and its r²SCAN+rVV10 saddles in our DFT code, 2 runs (96 atoms): 3,586 to 6,855 s each on 16 vCPUs (AMD EPYC).", "r²SCAN+rVV10 single points in our DFT code, with a search for lower electronic states and Bader charges (96 atoms): 225 s on 16 vCPUs (AMD EPYC).", "the phases, bands and saddle relaxed again in r²SCAN, in our DFT code, with steps from PET-MAD (96 atoms): 486 s on 8 vCPUs (AMD EPYC).", "r²SCAN single points in our DFT code, with a search for lower electronic states (96 atoms): 82 s on 16 vCPUs (AMD EPYC).", "the phases, bands and saddle relaxed again in PBEsol, in our DFT code, with steps from PET-MAD (96 atoms): 392 s on 8 vCPUs (AMD EPYC).", "PBEsol single points in our DFT code, with a search for lower electronic states (96 atoms): 78 s on 16 vCPUs (AMD EPYC).", "the phases, bands and saddle relaxed again in LDA, in our DFT code, with steps from PET-MAD (96 atoms): 424 s on 8 vCPUs (AMD EPYC).", "LDA single points in our DFT code, with a search for lower electronic states (96 atoms): 41 s on 16 vCPUs (AMD EPYC).", "HSE06 single points in our DFT code, with a search for lower electronic states (96 atoms): 42 s on one H200.", "r²SCAN+rVV10 single points in our DFT code, with a search for lower electronic states and Berry phases (96 atoms): 140 s on 16 vCPUs (Intel Xeon).", "r²SCAN single points in our DFT code, with a search for lower electronic states and Berry phases (96 atoms): 107 s on 16 vCPUs (AMD EPYC).", "PBEsol single points in our DFT code, with a search for lower electronic states and Berry phases (96 atoms): 78 s on 16 vCPUs (AMD EPYC).", "LDA single points in our DFT code, with a search for lower electronic states and Berry phases (96 atoms): 70 s on 16 vCPUs (AMD EPYC)."]}